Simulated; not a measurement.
{"formula": "La2Sc2Pt2O", "space_group": "I4/mmm", "property": "electric field gradients and quadrupole couplings", "method": {"name": "r²SCAN", "program": "dft", "known_error": "In our tests on 74 crystals, 83 quadrupole couplings of various elements lay typically 10% from the measured ones, and within 25% four times in five, though small ones can be far off."}, "notes": ["The gradients are for atoms at rest. Vzz is the tensor's principal value of largest size. A coupling is the size of eQVzz/h, for the isotope's tabulated quadrupole moment Q (Stone, IAEA, INDC(NDS)-0833, 2021).", "Spin–orbit coupling is left out, which can move the gradients at and beside Pt. In our tests it moved some heavy elements' by next to nothing, and Bi's in Bi₂Se₃ by over half."], "caution": "Some of these results are doubtful; see the notes after them.", "structure": {"cell": {"a": 4.425, "c": 14.878}, "sites": [["La", "4e", 0, 0, 0.1798], ["Sc", "4c", 0, 0.5, 0], ["Pt", "4e", 0, 0, 0.3791], ["O", "2a", 0, 0, 0]], "relaxed_in": "r²SCAN", "starting_structure": "a guess, made by putting other elements into another crystal's structure, and relaxing or resizing it with learned potentials"}, "values": {"sites": {"La": {"Vzz_1e21_V_per_m2": -4.44, "asymmetry": 0.0, "isotope": "139La", "quadrupole_coupling_size_MHz": 22.1, "highest_NQR_line_MHz": 4.74}, "Sc": {"Vzz_1e21_V_per_m2": -1.9, "asymmetry": 0.96, "Vzz_axis": "at right angles to c (towards a neighbouring O)", "isotope": "45Sc", "quadrupole_coupling_size_MHz": 10.1, "highest_NQR_line_MHz": 1.95}, "Pt": {"Vzz_1e21_V_per_m2": null}, "O": {"Vzz_1e21_V_per_m2": 0.06, "asymmetry": 0.0, "isotope": "17O", "quadrupole_coupling_size_MHz": 0.04, "highest_NQR_line_MHz": 0.012}}}, "ground_state": {"method": "r²SCAN", "program": "dft", "energy_above_hull_meV_per_atom": 0, "magnetic_order": "none"}, "notes_on_the_results": {"notes": ["In 10²¹ V/m², Vzz comes out as +22.5 (asymmetry 0.00) at Pt. That isn't given as a value, since it's what is left of large parts that cancel, on which our codes have disagreed.", "At La and O, a coarser mesh of k-points may change the gradient by up to a quarter, or by 0.04 × 10²¹ V/m² where it is small.", "Where the asymmetry is near 1, Vzz's sign and axis say little."]}, "run_times": {"this_property": ["r²SCAN single point with electric field gradients (7 atoms, 3,087 k-points): 15 s on 16 vCPUs (AMD EPYC).", "r²SCAN single point with electric field gradients (7 atoms, 1,200 k-points): 22 s on 4 vCPUs (AMD EPYC).", "Together these used 5.5 vCPU-minutes."]}}